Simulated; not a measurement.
{"formula": "RbPb2UBr8", "space_group": "P2/m", "property": "effective masses", "method": {"name": "r²SCAN+U without spin–orbit coupling or phonons, as the bare bands' conductivity masses, averaged over each edge's carriers at 300 K", "program": "The DFT code and BoltzTraP2 26.3.1"}, "notes": ["A carrier's mass is the harmonic mean over directions.", "The distance to the next band is the least at one k-point, among the states within 0.1 eV of the edge.", "A density-of-states mass is that of one band with both spins which would hold as many carriers.", "The moments are held in their order, which a real crystal may have lost at 300 K. Another order, even of nearly the same energy, can halve or double a heavy mass.", "Values are capped at 50 mₑ. A heavier mass is only rough, and the interpolation's noise can make it far too light.", "These masses can depend strongly on the U, and with the same U two codes differed by a quarter in one of our tests. Real carriers in such a crystal may hop as small polarons, which are left out.", "In reality an actinide's 5f bands are much changed by spin–orbit coupling and by correlation, which are left out, so the figures for any edge that is made of them are only a rough guide.", "Coordinates of k are in the reciprocal axes of the conventional cell.", "The remaining notes are on the crystal's structure and ground state.", "The ground state's moments on uranium are the spins alone, without the orbital moments that spin–orbit coupling brings. The real moments on uranium, and their order, may be quite different, or they may vanish.", "Without spin–orbit coupling, the gap in r²SCAN+U of a compound of Pb, Bi or Po can be far wider than the real one, as it is in PbTe and Bi₂Te₃.", "With spin–orbit coupling a gap in r²SCAN+U is usually too narrow, so it needn't be nearer the real one than the gap without.", "r²SCAN+U can choose the wrong magnetic order, or give one to a crystal that really has none."], "caution": "Some of these results are doubtful; see the notes after them.", "structure": {"cell": {"a": 6.905, "b": 9.329, "c": 7.321, "beta": 90.54}, "sites": [["Rb", "1a", 0, 0, 0], ["Pb", "2l", 0.5, 0.2468, 0.5], ["U", "1b", 0, 0.5, 0], ["Br", "2m", 0.2643, 0, 0.6214], ["Br", "2n", 0.2405, 0.5, 0.6663], ["Br", "4o", 0.2531, 0.2806, 0.156]], "relaxed_in": "r²SCAN+U (U = 1 eV on uranium)", "starting_structure": "a calculated one from the Alexandria database"}, "values": {"electron_mass_mₑ": 0.8, "electron_masses_by_direction_mₑ": {"along b": 0.37, "at 11° from c": 1.4, "at 11° from the normal to the bc plane": 3.3}, "electron_density_of_states_mass_mₑ": 1.1, "effective_density_of_conduction_states_at_300_K_per_cm3": 3e+19, "conduction_bottom_at": "zone-boundary point k = (0.5, 0, 0)", "distance_to_the_next_conduction_band_of_its_spin_eV": 0.25, "distance_to_the_conduction_bottom_of_the_other_spin_eV": 0.03, "hole_mass_mₑ": 3.3, "hole_masses_by_direction_mₑ": {"along [101]": 1.1, "at 2° from [10−1]": "over 50", "along b": "over 50"}, "hole_density_of_states_mass_mₑ": 5.2, "effective_density_of_valence_states_at_300_K_per_cm3": 3e+20, "valence_top_at": "zone-boundary point k = (0, 0.5, 0.5)", "distance_to_the_next_valence_band_of_its_spin_eV": 0.07, "distance_to_the_valence_top_of_the_other_spin_eV": 1.9}, "ground_state": {"method": "r²SCAN+U", "program": "dft", "energy_above_hull_meV_per_atom": 58, "magnetic_order": "ferromagnetic", "kind_of_order_is_decided_in_this_method": false}, "notes_on_the_results": {"notes": ["Spin–orbit coupling, which is left out, takes much of r²SCAN+U's gap, so the real masses may be far from these, and even several times lighter.", "Holes, whose edge lies at the zone-boundary point k = (0, 0.5, 0.5): 1.11 mₑ along [101], 76 at 2° from [10−1] and 990 along b, with a harmonic mean of 3.29. Their density-of-states mass, that of one band with both spins which would hold as many carriers as all their valleys do, is 5.18 mₑ. At the edge's own wavevector, the next band of its spin lies 0.19 eV lower. Among the states within 0.1 eV of the edge, that vertical distance falls to about 0.07 eV. The other spin's edge lies about 1.90 eV lower.", "HSE06 puts the valence top at zone-boundary point k = (0.5, 0, 0), so the holes' masses may differ from these.", "The remaining notes are on the crystal's structure and ground state.", "The magnetic order is undecided, since the lowest states are too close to rank with confidence.", "The gap depends on the order: in r²SCAN+U and on the same k-points, another state, with opposed spins and no net moment, has a gap that is 0.09 eV wider."], "on_the_method": {"known_error": "We have no test on magnets or on bands as narrow as its holes', whose masses depend strongly on the functional and the U, and whose real carriers often hop as small polarons."}}, "run_times": {"this_property": ["r²SCAN+U single point with band energies, 6 runs (12 atoms, 112 k-points, spin-polarised): from 63 s (bands at 40 k-points) to 3.1 min (bands at 260 k-points) on 16 vCPUs (Intel Xeon), summing to 13 min.", "BoltzTraP2, band interpolation and Boltzmann transport (12 atoms, 6 bands, 771 irreducible k-points): 26 s on 4 vCPUs (AMD EPYC).", "Together these used 3.6 vCPU-hours."]}}